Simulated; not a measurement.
{"material": "amorphous SiO₂/largely crystalline HfO₂ with an oxide layer of 50% Mg and 50% Th", "family": "dipole layers between amorphous silica and largely crystalline hafnia", "design": {"dopant": "Th", "codopant": "Mg", "share": 50}, "added_cations_1e14_per_cm2": {"Mg": 3.63, "Th": 3.63}, "method": "Learned potentials made this structure. NEP89 quenched the two films, and PET-MAD relaxed them, and then, with every mass set to 25 u, melted the middle of the stack at 5000 K, held it at 3200 K for 4.5 ps, cooled it to 1400 K in 9 ps and then to 100 K, and relaxed it. r²SCAN at 500 eV (PAW, Γ point, dipole correction) then relaxed it for up to 12 steps, towards 0.12 eV/Å. Atoms tagged 0 stayed where the potentials put them, and those tagged 2 moved as one body. The undoped stacks' and crystalline oxides' values were calculated beforehand in the DFT code, with the same PAW files. A threshold shift is the vacuum step of a blank, which is the same stack with a layer of HfO₂, less this stack's.", "check_against_measurements": "This method missed its check: for six elements, differences between mean shifts were 0.32 V off, where 0.25 was allowed and predicting no change gives 0.44. That supports a large change's direction, and not its size. The other quantities are unchecked. No measured shift was compared for Th.", "limits": "There is no silicon channel, gate metal or fixed charge, and the layer was put at the interface by hand. The potentials have no explicit long-range electrostatics. PET-MAD's energies favour large dipoles more than r²SCAN's do, so it probably exaggerates differences between layers. The slab's free faces can set its gap. The melt's height is fixed by an assumed volume for each oxide, which the added thickness mostly repeats.", "note": "This is one small glass. Its step scatters from glass to glass by 0.6 to 1.2 V, depending on the layer, so only the mean of many is a prediction. A state's shares are as the DFT code divides it among the atoms, and another division would give other shares.", "zero_of_the_shifts": "The blank only adds HfO₂ to HfO₂, which should shift nothing, yet its vacuum step lies 0.26 ± 0.05 V from that of the stack with no layer, for an unknown cause. So the zero of these shifts is unsure by about that much, and those from the blank were mostly more negative than the measured ones.", "threshold_shift_of_all_cells_V": {"mean": -0.279, "standard_error": 0.066, "cells": 128, "mean_from_the_stack_with_no_layer": -0.014}, "r2SCAN": {"vacuum_step_hafnia_less_silica_eV": -1.048, "slab_gap_eV": 4.329, "highest_filled_state_shares": {"O": 0.94, "Si": 0.0, "Hf": 0.05, "Mg": 0.0, "Th": 0.02}, "lowest_empty_state_shares": {"O": 0.39, "Si": 0.0, "Hf": 0.6, "Mg": 0.0, "Th": 0.01}, "threshold_shift_V": -0.578, "largest_force_left_eV_per_angstrom": 0.058, "dopants": {"Mg": {"effective_coordination_number": 4.3, "oxygen_bond_angstrom": 2.022, "share_of_its_oxygens_on_Si": 0.75, "share_of_its_oxygens_on_Hf": 0.42}, "Th": {"effective_coordination_number": 5.85, "oxygen_bond_angstrom": 2.366, "share_of_its_oxygens_on_Si": 0.29, "share_of_its_oxygens_on_Hf": 0.75}}, "Si_O_Si_bridges": 40, "oxygens_on_one_Si": 16, "O_O_bonds": 0}, "structure_from_the_learned_potentials": {"cell_angstrom": [10.5, 10.5, 29.0], "elements": "O Si O O O O O O O O O O O Si Si Si O O Si Si O O O O Si Si O Si Si O Si O Si O O O O Si O Si Si O O O Si O O O O O Si O O O O O O O Si O Si O Si O O Si Si Si Si O O O O Hf O O O Hf O O O Hf O O Hf O O Hf Hf O O Hf O O O O Hf O O O O Hf Hf O Hf O Hf Hf O Hf O O O Hf O O Hf O O Hf O O O Hf Hf O Hf O O O O Hf Hf O O Hf O O O O O Hf O O O Mg O O Th O Th O O O Mg O Mg Mg Th O O Th O O", "tags": "10011000111011110011001000001110011011000111110101101001111000011100110012112122211122112221111112212122222121121222112122112111221221122111222111111111111111111111", "positions_angstrom": [[2.087, 9.994, 13.79], [8.002, 7.991, 6.116], [7.133, 3.147, 7.487], [7.961, 6.581, 9.582], [1.629, 4.54, 10.446], [8.863, 3.274, 5.579], [6.727, 7.056, 5.729], [1.797, 2.548, 8.566], [0.149, 8.214, 14.383], [1.61, 2.683, 12.415], [3.556, 5.989, 11.03], [3.029, 1.208, 6.652], [0.384, 9.438, 11.908], [8.103, 10.5, 12.921], [0.736, 3.695, 11.482], [5.187, 6.919, 14.32], [7.755, 9.486, 5.454], [6.931, 1.698, 5.23], [2.556, 2.926, 13.723], [3.3, 7.38, 11.753], [6.109, 5.636, 7.862], [7.339, 0.576, 7.59], [10.347, 2.794, 10.498], [2.779, 5.827, 8.468], [5.842, 5.8, 6.275], [6.678, 1.872, 8.357], [9.803, 2.257, 8.035], [6.895, 0.259, 6.032], [4.582, 9.063, 9.704], [1.951, 7.502, 12.692], [3.13, 5.957, 16.494], [10.271, 7.116, 8.247], [10.006, 3.238, 6.716], [3.758, 1.783, 13.736], [5.361, 3.085, 11.969], [5.298, 10.439, 6.034], [6.166, 5.151, 10.438], [5.594, 3.632, 10.486], [10.113, 4.796, 7.162], [2.876, 5.554, 6.868], [8.895, 7.682, 8.905], [6.636, 2.483, 9.87], [10.392, 4.674, 12.416], [5.263, 10.017, 10.846], [1.097, 8.869, 13.224], [1.803, 2.542, 15.134], [8.03, 8.326, 7.701], [4.14, 3.812, 9.721], [1.516, 6.285, 6.283], [6.467, 0.348, 13.153], [9.937, 10.058, 10.762], [4.183, 9.732, 8.2], [8.022, 8.881, 12.805], [0.881, 2.665, 6.067], [4.234, 6.1, 6.144], [9.253, 8.841, 9.96], [4.584, 7.517, 12.809], [3.279, 8.502, 10.573], [3.034, 5.001, 9.857], [3.01, 3.944, 6.674], [10.464, 6.344, 6.823], [6.355, 4.455, 5.46], [4.367, 0.51, 7.237], [0.845, 5.14, 18.703], [0.319, 0.429, 9.691], [6.386, 6.305, 9.319], [2.219, 2.569, 6.986], [7.271, 3.165, 5.874], [0.365, 1.982, 9.212], [5.529, 7.702, 9.496], [9.401, 7.14, 5.817], [5.075, 1.674, 8.14], [4.036, 1.997, 20.122], [9.17, 10.096, 23.342], [3.618, 4.928, 19.7], [2.429, 2.312, 18.108], [5.669, 8.633, 21.949], [9.51, 6.063, 19.475], [2.17, 0.856, 21.762], [2.17, 3.381, 21.95], [7.42, 0.89, 23.718], [7.615, 8.596, 18.307], [1.63, 5.543, 16.036], [7.458, 7.065, 19.971], [7.419, 7.514, 22.238], [3.918, 6.14, 23.71], [5.723, 2.118, 17.962], [7.73, 4.6, 15.15], [2.17, 10.098, 23.343], [3.921, 8.948, 23.77], [9.168, 0.85, 21.759], [5.722, 0.68, 19.522], [7.364, 2.072, 20.086], [7.336, 4.829, 16.966], [3.934, 4.62, 16.907], [0.773, 0.738, 16.52], [7.437, 3.409, 18.356], [3.92, 0.89, 23.713], [2.17, 8.631, 21.951], [4.546, 0.076, 15.88], [5.67, 6.107, 21.757], [2.208, 6.346, 19.587], [3.92, 2.265, 22.243], [9.17, 3.376, 21.954], [5.67, 4.85, 23.339], [7.417, 3.7, 23.768], [3.918, 7.517, 22.24], [4.15, 3.431, 18.521], [7.419, 8.948, 23.765], [2.604, 0.538, 15.361], [3.99, 10.166, 18.988], [0.421, 3.697, 23.768], [9.054, 4.165, 19.119], [5.671, 10.099, 23.342], [9.171, 8.627, 21.95], [0.417, 6.138, 23.718], [9.012, 0.863, 19.644], [3.929, 7.45, 20.18], [9.173, 6.1, 21.758], [2.218, 0.835, 19.595], [2.164, 6.105, 21.76], [3.92, 3.7, 23.768], [5.944, 4.419, 19.225], [4.314, 9.037, 17.37], [0.419, 7.511, 22.244], [7.3, 9.982, 19.912], [5.512, 6.314, 19.637], [8.704, 1.83, 17.718], [0.42, 8.947, 23.77], [7.419, 6.141, 23.71], [9.703, 3.991, 15.494], [2.169, 4.849, 23.342], [7.418, 2.263, 22.244], [0.478, 7.288, 20.168], [6.651, 2.877, 14.899], [0.42, 2.262, 22.242], [5.67, 3.382, 21.948], [2.975, 7.037, 17.74], [1.423, 9.733, 18.934], [0.362, 1.75, 19.954], [5.672, 0.856, 21.761], [9.17, 4.848, 23.342], [0.418, 0.888, 23.714], [8.726, 6.25, 14.499], [5.93, 5.481, 14.22], [6.054, 8.924, 12.569], [5.722, 7.57, 18.014], [8.83, 0.496, 11.536], [0.43, 3.057, 17.148], [8.249, 9.172, 16.365], [0.31, 9.108, 17.127], [3.158, 4.399, 13.752], [6.185, 8.135, 14.606], [6.191, 10.051, 17.7], [5.016, 1.165, 12.148], [3.948, 6.87, 15.384], [8.268, 8.146, 14.628], [5.072, 3.725, 13.813], [6.88, 0.709, 15.735], [8.681, 0.503, 14.333], [2.509, 9.284, 16.444], [0.37, 5.776, 14.231], [9.196, 7.223, 17.921], [9.37, 9.71, 18.706]]}, "structure_after_r2SCAN": {"cell_angstrom": [10.5, 10.5, 29.0], "elements": "O Si O O O O O O O O O O O Si Si Si O O Si Si O O O O Si Si O Si Si O Si O Si O O O O Si O Si Si O O O Si O O O O O Si O O O O O O O Si O Si O Si O O Si Si Si Si O O O O Hf O O O Hf O O O Hf O O Hf O O Hf Hf O O Hf O O O O Hf O O O O Hf Hf O Hf O Hf Hf O Hf O O O Hf O O Hf O O Hf O O O Hf Hf O Hf O O O O Hf Hf O O Hf O O O O O Hf O O O Mg O O Th O Th O O O Mg O Mg Mg Th O O Th O O", "tags": "10011000111011110011001000001110011011000111110101101001111000011100110012112122211122112221111112212122222121121222112122112111221221122111222111111111111111111111", "positions_angstrom": [[2.253, 10.101, 13.621], [8.002, 7.991, 6.116], [7.133, 3.147, 7.487], [7.977, 6.574, 9.582], [1.609, 4.567, 10.385], [8.863, 3.274, 5.579], [6.727, 7.056, 5.729], [1.797, 2.548, 8.566], [0.316, 8.336, 14.305], [1.73, 2.706, 12.295], [3.573, 5.992, 10.997], [3.029, 1.208, 6.652], [0.481, 9.474, 11.812], [8.234, 10.628, 12.76], [0.758, 3.68, 11.425], [5.368, 6.987, 14.113], [7.755, 9.486, 5.454], [6.931, 1.698, 5.23], [2.677, 2.996, 13.583], [3.398, 7.414, 11.669], [6.109, 5.636, 7.862], [7.339, 0.576, 7.59], [10.374, 2.742, 10.48], [2.779, 5.827, 8.468], [5.842, 5.8, 6.275], [6.678, 1.872, 8.357], [9.803, 2.257, 8.035], [6.895, 0.259, 6.032], [4.632, 9.081, 9.667], [2.074, 7.573, 12.627], [3.324, 6.024, 16.246], [10.271, 7.116, 8.247], [10.006, 3.238, 6.716], [3.867, 1.843, 13.642], [5.411, 3.117, 11.935], [5.298, 10.439, 6.034], [6.171, 5.169, 10.424], [5.61, 3.653, 10.456], [10.113, 4.796, 7.162], [2.876, 5.554, 6.868], [8.895, 7.682, 8.905], [6.651, 2.489, 9.858], [10.402, 4.635, 12.364], [5.334, 10.046, 10.778], [1.246, 8.968, 13.124], [1.925, 2.632, 14.987], [8.03, 8.326, 7.701], [4.149, 3.81, 9.699], [1.516, 6.285, 6.283], [6.604, 0.431, 13.016], [10.011, 10.062, 10.67], [4.183, 9.732, 8.2], [8.188, 9.006, 12.665], [0.881, 2.665, 6.067], [4.234, 6.1, 6.144], [9.275, 8.84, 9.937], [4.741, 7.575, 12.626], [3.32, 8.525, 10.495], [3.039, 4.996, 9.844], [3.01, 3.944, 6.674], [10.464, 6.344, 6.823], [6.355, 4.455, 5.46], [4.367, 0.51, 7.237], [1.089, 5.201, 18.492], [0.398, 0.387, 9.574], [6.403, 6.313, 9.31], [2.219, 2.569, 6.986], [7.271, 3.165, 5.874], [0.383, 1.957, 9.184], [5.574, 7.72, 9.466], [9.401, 7.14, 5.817], [5.075, 1.674, 8.14], [4.294, 2.106, 19.842], [9.43, 10.204, 23.051], [3.867, 5.01, 19.41], [2.707, 2.345, 17.799], [5.93, 8.741, 21.658], [9.76, 6.144, 19.212], [2.43, 0.964, 21.471], [2.431, 3.489, 21.659], [7.681, 0.998, 23.427], [7.859, 8.689, 18.064], [1.799, 5.667, 15.839], [7.714, 7.165, 19.694], [7.679, 7.622, 21.947], [4.178, 6.248, 23.419], [5.971, 2.206, 17.671], [7.92, 4.685, 14.91], [2.43, 10.206, 23.052], [4.181, 9.056, 23.479], [9.428, 0.958, 21.468], [5.97, 0.78, 19.263], [7.611, 2.183, 19.805], [7.511, 4.959, 16.713], [4.138, 4.679, 16.611], [0.974, 0.772, 16.351], [7.659, 3.518, 18.075], [4.18, 0.998, 23.422], [2.43, 8.739, 21.66], [4.753, 0.184, 15.712], [5.931, 6.215, 21.466], [2.452, 6.422, 19.326], [4.18, 2.373, 21.952], [9.43, 3.484, 21.663], [5.93, 4.958, 23.048], [7.677, 3.808, 23.477], [4.179, 7.625, 21.949], [4.389, 3.505, 18.238], [7.679, 9.056, 23.474], [2.798, 0.633, 15.219], [4.237, 10.262, 18.755], [0.681, 3.805, 23.477], [9.292, 4.26, 18.806], [5.931, 10.207, 23.051], [9.432, 8.735, 21.659], [0.677, 6.246, 23.427], [9.252, 0.953, 19.363], [4.185, 7.542, 19.891], [9.434, 6.208, 21.466], [2.472, 0.903, 19.311], [2.424, 6.213, 21.469], [4.181, 3.808, 23.477], [6.178, 4.495, 18.963], [4.549, 9.119, 17.143], [0.68, 7.619, 21.953], [7.557, 10.089, 19.671], [5.757, 6.396, 19.351], [8.908, 1.91, 17.446], [0.681, 9.055, 23.479], [7.68, 6.249, 23.419], [9.882, 4.125, 15.325], [2.43, 4.957, 23.05], [7.679, 2.371, 21.953], [0.724, 7.391, 19.873], [6.815, 2.972, 14.737], [0.68, 2.37, 21.951], [5.93, 3.49, 21.657], [3.212, 7.095, 17.496], [1.688, 9.782, 18.724], [0.608, 1.861, 19.614], [5.933, 0.964, 21.47], [9.43, 4.956, 23.051], [0.678, 0.996, 23.423], [8.873, 6.357, 14.277], [6.108, 5.557, 13.998], [6.217, 9.006, 12.429], [5.971, 7.641, 17.735], [8.919, 0.573, 11.345], [0.612, 3.098, 16.961], [8.451, 9.284, 16.138], [0.55, 9.122, 16.91], [3.274, 4.468, 13.601], [6.345, 8.212, 14.413], [6.421, 10.129, 17.497], [5.092, 1.198, 12.076], [4.113, 6.939, 15.136], [8.419, 8.231, 14.46], [5.196, 3.805, 13.751], [7.095, 0.835, 15.571], [8.86, 0.697, 14.114], [2.746, 9.33, 16.213], [0.512, 5.868, 14.061], [9.45, 7.289, 17.645], [9.613, 9.789, 18.456]]}, "run_times": ["melt and quench of 2 cells with the learned potential PET-MAD, 64 runs (164 atoms): 2,047 to 6,307 s each on 4 vCPUs (AMD EPYC, Intel Xeon).", "r²SCAN relaxation, 128 runs (164 atoms): 174 to 1,179 s each on 16 vCPUs (AMD EPYC, Intel Xeon).", "HSE06 single point, 4 runs (164 atoms): 700 to 747 s each on 16 vCPUs (AMD EPYC)."]}